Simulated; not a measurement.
{"case": "Al in place of Ga or In at the interface of In₀.₅Ga₀.₅P on GaAs(001)", "method": "The results below are calculated by density functional theory, and not measured. Each follows the name of its functional. The learned potential PET-MAD relaxed 102 starting structures. From its lowest, r²SCAN in our DFT code (PAW, 500 eV, Gaussian smearing of 0.1 eV) relaxed 10 to 0.02 eV/Å on a shifted 3×3 k-mesh, and gave the listed sites' values on 5×5. The cell keeps the clean superlattice's size. HSE06, also in our DFT code, ran on the whole cell at r²SCAN's structures. Its value is its difference from r²SCAN on 2×2, added to r²SCAN's. Taking that on 2×2 with another shift instead moves the energies and shifts that are given by up to 0.01 eV. Band edges are the bulk crystal's in the same functional, placed in the cell by the potential at its atoms. For the lower density, only each region's lowest site, and any undistorted rival of a distorted one, were relaxed again by r²SCAN in a wider cell, with spin where they had it and values on 3×3. The meshes leave a change of under about 0.03 eV between the densities unresolved. A site has spin only where a moment is given. Nothing has spin–orbit coupling.", "check_against_measurements": "Eight partition energies, of B, P and As between Si or Ge and SiGe and of Be and Zn at junctions on GaAs and InP, were compared with values worked out from measured concentrations, after scaling to the measured alloy where that differed. r²SCAN had the preferred side right in all eight and missed them by 0.05 eV (root mean square), and HSE06 by 0.07 eV, against 0.12 eV for guessing no preference. Arsenic was tested only against Ge, and the values on Si are means over two ordered alloys, of which that with 25% Ge gave P no preference. No measurement tested the segregation energies to the interface itself, the shifts, the offsets, any interstitial, any other dopant or host, or any other sort of junction.", "numerical_checks": "In 13 cases at such junctions, r²SCAN single points in VASP came within 0.02 eV of our DFT code's for one segregation energy each and any shift, and a finer k-mesh moved those by up to 0.02 eV. A longer search found no lower site for that energy. In eight more, with Li, Na, Cu, Br, Tl, Pb, Sc and Cd, r²SCAN in VASP came within 0.03 eV.", "limits": "This is one ordered interface at 0 K, with one dopant atom in each cell. It has no steps, dislocations, vacancies, clusters or second phases, which can dominate a real sample, and nothing tests whether so much of the dopant would dissolve.", "interface": "Calculated figures here are r²SCAN's, unless another method is named. The cell is a coherent (001) superlattice of 30 Å of GaAs and 27 Å of In₀.₅Ga₀.₅P, in the zinc-blende structure, at r²SCAN's lattice constant of GaAs (a = 5.667 Å). The In₀.₅Ga₀.₅P is compressed by 0.2% in the plane. The In₀.₅Ga₀.₅P is an ordered stand-in for the random alloy, in which every P has two In and two Ga neighbours. Its cations have the CuAu order, along an axis in the interface's plane. At both interfaces the GaAs ends in As, which bonds to In and Ga. The atoms and the period were relaxed in r²SCAN from the ideal lattice's sites. No intermixed or stepped interface was tried, and there are no dislocations.", "definitions": "The segregation energy is that of the cell with Al on the lowest site found at the interface, less that with it on the lowest found in one side's interior, both in place of Ga or In. It is negative where the dopant prefers the interface, which reaches from about 5.2 Å under the boundary to 2.9 Å over it. The boundary is the height at which GaAs, below, meets In₀.₅Ga₀.₅P. The energies in sites count from that lowest site at the interface. Every cell is neutral and has one dopant, so in an interior too the dopants form a sheet. Its carriers can pass to the other side, 1 to 2 nm away, so that reference isn't a bulk crystal's at a set Fermi level. The shift is the rise that the dopant gives to the bands of In₀.₅Ga₀.₅P against those of GaAs, from the electrostatic potential at each side's deep atoms, followed along its slope to the boundary. Only one of the cell's two interfaces is doped. An offset is the edge of In₀.₅Ga₀.₅P less that of GaAs. Sites that replace different atoms are compared at the chemical potentials that the crystals GaAs, GaP and InP set. It wasn't tried in place of As or P or as an interstitial, where it may lie lower.", "dopant_density_in_1e14_per_cm2": 1.56, "segregation_energy_eV": {"from the interior of GaAs": {"r2SCAN": -0.1, "HSE06": -0.1}, "from the interior of In₀.₅Ga₀.₅P": {"r2SCAN": 0.07, "HSE06": 0.07}}, "band_offset_shift_eV": {"r2SCAN": -0.01, "HSE06": -0.01}, "lowest_site_at_the_interface": {"relaxed_in": "r2SCAN", "place": "the first atomic layer of In₀.₅Ga₀.₅P", "sort": "in place of Ga", "height_over_the_boundary_A": 0.8, "neighbours": "2 P at 2.38 Å and 2 As at 2.45 Å", "replaces_atom": 87}, "partition_energy_eV": {"inside In₀.₅Ga₀.₅P less inside GaAs": {"r2SCAN": -0.17, "HSE06": -0.17}}, "band_offsets_eV": {"r2SCAN": {"clean": {"valence": -0.23, "conduction": 0.2}, "doped": {"valence": -0.24, "conduction": 0.19}}, "HSE06": {"clean": {"valence": -0.27, "conduction": 0.16}, "doped": {"valence": -0.28, "conduction": 0.15}}}, "at_a_lower_density_in_r2SCAN": {"dopant_density_in_1e14_per_cm2": 0.78, "segregation_energy_eV": {"from the interior of GaAs": -0.1, "from the interior of In₀.₅Ga₀.₅P": 0.07}, "band_offset_shift_eV": -0.01, "neighbours_at_the_interface": "2 P at 2.38 Å and 2 As at 2.45 Å"}, "sites": [{"relaxed_in": "r2SCAN", "place": "the interior of GaAs", "sort": "in place of Ga", "height_over_the_boundary_A": -16.3, "neighbours": "4 As at 2.45 Å", "replaces_atom": 37, "counts_as_the_interface": false, "energy_eV": {"r2SCAN": 0.1, "HSE06": 0.1}}, {"relaxed_in": "r2SCAN", "place": "the eighth atomic layer of GaAs", "sort": "in place of Ga", "height_over_the_boundary_A": -10.7, "neighbours": "4 As at 2.45 Å", "replaces_atom": 55, "counts_as_the_interface": false, "energy_eV": {"r2SCAN": 0.1}}, {"relaxed_in": "r2SCAN", "place": "the fourth atomic layer of GaAs", "sort": "in place of Ga", "height_over_the_boundary_A": -5.0, "neighbours": "4 As at 2.46 Å", "replaces_atom": 71, "counts_as_the_interface": true, "energy_eV": {"r2SCAN": 0.1}, "band_offset_shift_eV": {"r2SCAN": 0.0}}, {"relaxed_in": "r2SCAN", "place": "the second atomic layer of GaAs", "sort": "in place of Ga", "height_over_the_boundary_A": -2.1, "neighbours": "4 As at 2.46 Å", "replaces_atom": 79, "counts_as_the_interface": true, "energy_eV": {"r2SCAN": 0.08}, "band_offset_shift_eV": {"r2SCAN": -0.01}}, {"relaxed_in": "r2SCAN", "place": "the first atomic layer of In₀.₅Ga₀.₅P", "sort": "in place of In", "height_over_the_boundary_A": 0.8, "neighbours": "2 P at 2.39 Å and 2 As at 2.46 Å", "replaces_atom": 85, "counts_as_the_interface": true, "energy_eV": {"r2SCAN": 0.03, "HSE06": 0.01}, "band_offset_shift_eV": {"r2SCAN": -0.01, "HSE06": -0.01}}, {"relaxed_in": "r2SCAN", "place": "the first atomic layer of In₀.₅Ga₀.₅P", "sort": "in place of Ga", "height_over_the_boundary_A": 0.8, "neighbours": "2 P at 2.38 Å and 2 As at 2.45 Å", "replaces_atom": 87, "counts_as_the_interface": true, "energy_eV": {"r2SCAN": 0.0, "HSE06": 0.0}, "band_offset_shift_eV": {"r2SCAN": -0.01, "HSE06": -0.01}}, {"relaxed_in": "r2SCAN", "place": "the interior of In₀.₅Ga₀.₅P", "sort": "in place of Ga", "height_over_the_boundary_A": 12.1, "neighbours": "4 P at 2.39 Å", "replaces_atom": 119, "counts_as_the_interface": false, "energy_eV": {"r2SCAN": -0.07, "HSE06": -0.07}}, {"relaxed_in": "r2SCAN", "place": "the interior of In₀.₅Ga₀.₅P", "sort": "in place of In", "height_over_the_boundary_A": 12.1, "neighbours": "4 P at 2.39 Å", "replaces_atom": 117, "counts_as_the_interface": false, "energy_eV": {"r2SCAN": -0.05}}], "change_in_an_electrons_potential_energy": {"about": "In r²SCAN, with the dopant on that lowest site: the median over the other atoms in slices of 4 Å, against the deep atoms of GaAs.", "height_over_the_boundary_A": [-29, -26, -22, -18, -13, -10, -6, -2, 2, 6, 10, 14, 18, 22, 26], "eV": [0.0, 0.0, 0.0, 0.0, 0.0, 0.0, 0.0, 0.0, -0.01, -0.01, -0.01, -0.01, -0.01, -0.01, 0.0]}, "structures": {"about": "Cartesian positions in Å, both relaxed in r²SCAN. The doped one has the lowest site at the interface, and began from PET-MAD's relaxed structure. Atoms count from 1.", "cell": [[8.0147, 0.0, 0.0], [0.0, 8.0147, 0.0], [0.0, 0.0, 56.9266]], "boundary_z": 29.83, "clean": ["As 4.111 2.027 0.758", "As 0.104 6.034 0.758", "As 3.902 5.989 0.758", "As -0.105 1.981 0.758", "Ga 0.000 0.000 2.186", "Ga 4.007 4.008 2.186", "Ga 4.007 0.001 2.144", "Ga -0.001 4.008 2.144", "As 2.012 0.024 3.584", "As 6.020 4.031 3.584", "As 6.001 -0.023 3.584", "As 1.994 3.984 3.584", "Ga 2.003 2.004 5.021", "Ga 6.010 6.011 5.021", "Ga 2.003 6.011 4.979", "Ga 6.011 2.004 4.979", "As 4.016 2.007 6.417", "As 0.009 6.014 6.417", "As 3.998 6.009 6.417", "As -0.009 2.001 6.417", "Ga 0.000 0.000 7.835", "Ga 4.007 4.008 7.836", "Ga 4.007 0.000 7.831", "Ga -0.001 4.008 7.831", "As 2.004 0.003 9.249", "As 6.011 4.010 9.250", "As 6.010 -0.002 9.250", "As 2.002 4.005 9.250", "Ga 2.003 2.004 10.668", "Ga 6.010 6.011 10.668", "Ga 2.003 6.011 10.664", "Ga 6.011 2.004 10.664", "As 4.008 2.004 12.082", "As 0.001 6.011 12.082", "As 4.006 6.011 12.082", "As -0.001 2.004 12.082", "Ga 0.000 0.000 13.499", "Ga 4.007 4.007 13.499", "Ga 4.007 0.000 13.499", "Ga 0.000 4.007 13.499", "As 2.003 0.000 14.915", "As 6.010 4.007 14.915", "As 6.011 0.000 14.915", "As 2.004 4.007 14.915", "Ga 2.004 2.003 16.332", "Ga 6.011 6.011 16.332", "Ga 2.003 6.011 16.332", "Ga 6.011 2.004 16.332", "As 4.007 2.002 17.748", "As 0.000 6.009 17.748", "As 4.007 6.012 17.748", "As 0.000 2.004 17.748", "Ga 0.000 -0.001 19.162", "Ga 4.007 4.007 19.162", "Ga 4.007 0.000 19.167", "Ga 0.000 4.007 19.167", "As 2.001 -0.002 20.581", "As 6.008 4.006 20.581", "As 6.013 0.000 20.581", "As 2.006 4.008 20.581", "Ga 2.003 2.003 21.995", "Ga 6.011 6.011 21.995", "Ga 2.003 6.010 21.999", "Ga 6.010 2.003 22.000", "As 4.004 1.994 23.413", "As -0.003 6.001 23.413", "As 4.009 6.020 23.413", "As 0.002 2.012 23.414", "Ga -0.001 -0.001 24.809", "Ga 4.007 4.007 24.809", "Ga 4.006 0.000 24.851", "Ga -0.001 4.007 24.851", "As 1.979 -0.009 26.246", "As 5.987 3.998 26.246", "As 6.033 0.009 26.246", "As 2.026 4.016 26.246", "Ga 2.003 2.004 27.644", "Ga 6.010 6.011 27.644", "Ga 2.002 6.011 27.686", "Ga 6.010 2.003 27.686", "As 3.983 1.899 29.072", "As -0.024 5.906 29.072", "As 4.029 6.116 29.072", "As 0.022 2.108 29.071", "In -0.001 0.000 30.570", "In 4.006 4.007 30.571", "Ga 4.006 0.000 30.624", "Ga -0.001 4.007 30.624", "P 2.076 -0.110 32.015", "P 6.084 3.898 32.015", "P 5.936 0.110 32.015", "P 1.929 4.117 32.015", "In 2.003 2.004 33.413", "In 6.010 6.012 33.413", "Ga 2.002 6.011 33.458", "Ga 6.010 2.004 33.458", "P 4.082 1.916 34.856", "P 0.075 5.923 34.856", "P 3.931 6.100 34.856", "P -0.077 2.092 34.856", "In -0.001 0.000 36.274", "In 4.006 4.008 36.274", "Ga 4.006 0.000 36.279", "Ga -0.001 4.008 36.279", "P 2.088 -0.088 37.697", "P 6.095 3.919 37.697", "P 5.925 0.089 37.697", "P 1.918 4.096 37.697", "In 2.003 2.004 39.115", "In 6.010 6.011 39.115", "Ga 2.003 6.011 39.119", "Ga 6.010 2.004 39.119", "P 4.091 1.918 40.537", "P 0.084 5.926 40.537", "P 3.922 6.097 40.537", "P -0.086 2.090 40.537", "In -0.001 0.001 41.958", "In 4.007 4.008 41.958", "Ga 4.007 0.000 41.958", "Ga 0.000 4.008 41.958", "P 2.089 -0.085 43.378", "P 6.097 3.922 43.378", "P 5.924 0.086 43.378", "P 1.917 4.094 43.378", "In 2.003 2.004 44.798", "In 6.010 6.011 44.799", "Ga 2.003 6.012 44.799", "Ga 6.010 2.004 44.798", "P 4.093 1.919 46.219", "P 0.085 5.927 46.219", "P 3.921 6.096 46.219", "P -0.087 2.089 46.219", "In 0.000 0.001 47.642", "In 4.007 4.008 47.642", "Ga 4.007 0.000 47.637", "Ga 0.000 4.008 47.637", "P 2.092 -0.084 49.060", "P 6.099 3.923 49.060", "P 5.922 0.085 49.060", "P 1.915 4.093 49.060", "In 2.003 2.004 50.482", "In 6.010 6.011 50.482", "Ga 2.003 6.012 50.477", "Ga 6.010 2.004 50.477", "P 4.095 1.928 51.900", "P 0.088 5.936 51.900", "P 3.918 6.087 51.900", "P -0.089 2.080 51.900", "In -0.001 0.000 53.343", "In 4.007 4.008 53.343", "Ga 4.007 0.000 53.299", "Ga 0.000 4.008 53.299", "P 2.113 -0.073 54.741", "P 6.120 3.934 54.742", "P 5.901 0.074 54.741", "P 1.894 4.081 54.742", "In 2.003 2.004 56.186", "In 6.010 6.012 56.186", "Ga 2.003 6.011 56.133", "Ga 6.010 2.004 56.133"], "doped": ["As 4.113 2.029 0.754", "As 0.105 6.036 0.754", "As 3.903 5.990 0.754", "As -0.105 1.983 0.754", "Ga 0.000 0.002 2.183", "Ga 4.007 4.009 2.183", "Ga 4.007 0.002 2.140", "Ga 0.000 4.010 2.140", "As 2.013 0.026 3.580", "As 6.020 4.033 3.580", "As 6.002 -0.022 3.580", "As 1.994 3.986 3.580", "Ga 2.004 2.006 5.018", "Ga 6.011 6.013 5.018", "Ga 2.004 6.013 4.975", "Ga 6.011 2.006 4.975", "As 4.017 2.008 6.413", "As 0.009 6.016 6.413", "As 3.998 6.010 6.413", "As -0.009 2.003 6.413", "Ga 0.000 0.002 7.832", "Ga 4.007 4.009 7.833", "Ga 4.007 0.002 7.828", "Ga 0.000 4.009 7.828", "As 2.005 0.005 9.247", "As 6.012 4.012 9.247", "As 6.010 -0.001 9.247", "As 2.002 4.007 9.247", "Ga 2.003 2.006 10.666", "Ga 6.011 6.013 10.666", "Ga 2.003 6.013 10.661", "Ga 6.011 2.006 10.661", "As 4.008 2.006 12.080", "As 0.001 6.013 12.080", "As 4.006 6.013 12.080", "As -0.001 2.005 12.080", "Ga 0.000 0.002 13.497", "Ga 4.007 4.009 13.497", "Ga 4.007 0.002 13.497", "Ga 0.000 4.009 13.497", "As 2.003 0.002 14.914", "As 6.011 4.010 14.914", "As 6.011 0.002 14.914", "As 2.004 4.009 14.914", "Ga 2.003 2.006 16.330", "Ga 6.011 6.013 16.330", "Ga 2.003 6.013 16.330", "Ga 6.011 2.006 16.330", "As 4.007 2.005 17.747", "As -0.001 6.012 17.747", "As 4.007 6.014 17.747", "As 0.000 2.007 17.747", "Ga -0.001 0.002 19.162", "Ga 4.007 4.009 19.162", "Ga 4.007 0.002 19.166", "Ga -0.001 4.009 19.167", "As 2.001 0.001 20.580", "As 6.008 4.008 20.581", "As 6.013 0.003 20.580", "As 2.006 4.010 20.581", "Ga 2.003 2.005 21.995", "Ga 6.011 6.013 21.995", "Ga 2.003 6.013 22.000", "Ga 6.010 2.005 22.000", "As 4.004 1.996 23.414", "As -0.003 6.004 23.414", "As 4.009 6.022 23.415", "As 0.002 2.014 23.414", "Ga 0.000 0.001 24.811", "Ga 4.007 4.009 24.810", "Ga 4.007 0.002 24.853", "Ga 0.000 4.009 24.850", "As 1.980 -0.007 26.249", "As 5.989 4.000 26.246", "As 6.034 0.011 26.249", "As 2.025 4.019 26.246", "Ga 2.005 2.008 27.645", "Ga 6.011 6.010 27.644", "Ga 2.005 6.011 27.688", "Ga 6.011 2.008 27.687", "As 3.985 1.895 29.072", "As -0.023 5.908 29.074", "As 4.032 6.124 29.074", "As 0.024 2.110 29.075", "In 0.000 0.002 30.575", "In 4.006 4.009 30.566", "Al 4.008 0.003 30.632", "Ga 0.000 4.010 30.627", "P 2.078 -0.113 32.021", "P 6.083 3.901 32.017", "P 5.937 0.116 32.022", "P 1.931 4.117 32.017", "In 2.004 2.005 33.416", "In 6.011 6.013 33.417", "Ga 2.001 6.009 33.465", "Ga 6.015 2.009 33.465", "P 4.084 1.917 34.860", "P 0.074 5.923 34.862", "P 3.932 6.101 34.860", "P -0.073 2.095 34.862", "In 0.001 0.002 36.278", "In 4.008 4.009 36.278", "Ga 4.008 0.002 36.282", "Ga 0.000 4.009 36.285", "P 2.089 -0.087 37.700", "P 6.096 3.920 37.701", "P 5.927 0.090 37.700", "P 1.920 4.098 37.701", "In 2.004 2.005 39.117", "In 6.012 6.013 39.117", "Ga 2.005 6.013 39.122", "Ga 6.012 2.005 39.122", "P 4.093 1.919 40.539", "P 0.086 5.927 40.539", "P 3.924 6.099 40.540", "P -0.084 2.091 40.540", "In 0.001 0.002 41.959", "In 4.008 4.009 41.959", "Ga 4.008 0.002 41.960", "Ga 0.001 4.009 41.959", "P 2.091 -0.084 43.379", "P 6.098 3.923 43.379", "P 5.926 0.088 43.379", "P 1.919 4.095 43.379", "In 2.004 2.006 44.799", "In 6.012 6.013 44.799", "Ga 2.005 6.013 44.799", "Ga 6.012 2.006 44.799", "P 4.094 1.921 46.219", "P 0.087 5.928 46.219", "P 3.922 6.098 46.219", "P -0.085 2.090 46.219", "In 0.001 0.002 47.641", "In 4.008 4.009 47.641", "Ga 4.008 0.002 47.636", "Ga 0.001 4.009 47.636", "P 2.093 -0.083 49.058", "P 6.100 3.925 49.058", "P 5.923 0.087 49.058", "P 1.916 4.094 49.058", "In 2.004 2.006 50.480", "In 6.012 6.013 50.480", "Ga 2.004 6.013 50.475", "Ga 6.012 2.006 50.475", "P 4.096 1.930 51.897", "P 0.089 5.938 51.897", "P 3.920 6.088 51.898", "P -0.088 2.081 51.898", "In 0.000 0.002 53.341", "In 4.008 4.009 53.341", "Ga 4.008 0.002 53.295", "Ga 0.001 4.010 53.295", "P 2.114 -0.071 54.738", "P 6.121 3.936 54.738", "P 5.902 0.075 54.738", "P 1.894 4.083 54.738", "In 2.004 2.006 56.183", "In 6.011 6.013 56.183", "Ga 2.004 6.013 56.128", "Ga 6.011 2.006 56.128"]}, "run_times": ["r²SCAN relaxation in our DFT code, 11 runs (160 atoms): 186 to 620 s each on 16 vCPUs (AMD EPYC, Intel Xeon).", "search of the dopant's sites with the learned potential PET-MAD (160 atoms): 162 s on 16 vCPUs (AMD EPYC).", "r²SCAN single point in our DFT code, 21 runs (2 to 160 atoms): 6 to 644 s each on 16 vCPUs (AMD EPYC).", "HSE06 single point in our DFT code, 10 runs (160 atoms): 136 to 188 s each on 32 vCPUs (AMD EPYC).", "HSE06 single point in our DFT code, 2 runs (2 atoms): 9 to 13 s each on 16 vCPUs (AMD EPYC).", "r²SCAN relaxation in our DFT code, 4 runs (320 atoms): 185 to 612 s each on 32 vCPUs (AMD EPYC).", "r²SCAN single point in our DFT code, 4 runs (320 atoms): 247 to 591 s each on 32 vCPUs (AMD EPYC).", "r²SCAN band edges of a bulk crystal in our DFT code, 4 runs (2 to 8 atoms): 2 to 15 s each on 16 vCPUs (AMD EPYC).", "HSE06 band edges of a bulk crystal in our DFT code, 2 runs (2 to 8 atoms): 8 to 30 s each on 16 vCPUs (AMD EPYC)."]}